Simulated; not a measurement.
{"formula": "YScIn", "space_group": "I4mm", "property": "relaxed structure and formation energy", "method": {"name": "r²SCAN", "program": "dft", "known_error": "On alloys and other crystals with few anions or none in our tests, it missed measured formation enthalpies by 0.05 eV per atom and volumes by 1.5% on average. Its competing phases and elements may have used any of our builds. Put on one zero, their energies agreed within 0.13 meV per atom in nine of ten, but about one magnetic run in fifty ended in another state."}, "notes": ["The hull is built from a list of measured and predicted phases of these elements, in the same method. Most of those were relaxed by a learned potential and then loosely by DFT, which in a few left the potential's cell as it was.", "In our tests the cohesive energies of 22 transition metals missed by 0.4 eV per atom on average, and a compound carries its elements' errors in proportion.", "The states at the Fermi level are averaged over about 0.1 eV.", "The formation energy is relative to hcp Y (ferromagnetic in r²SCAN, unlike the real metal; the moments lower that metal by about 40 meV per Y atom), hcp Sc (ferromagnetic in r²SCAN, unlike the real metal; the moments lower that metal by about 40 meV per Sc atom) and tetragonal In.", "r²SCAN can give a metal moments that are too large, or that the real one lacks, and can choose the wrong order."], "caution": "Some of these results are doubtful; see the notes after them.", "structure": {"cell": {"a": 3.645, "c": 11.801}, "sites": [["Y", "2a", 0, 0, 0], ["Sc", "2a", 0, 0, 0.3104], ["In", "2a", 0, 0, 0.6718]], "relaxed_in": "r²SCAN", "before_relaxation": {"source": "a calculated one from the Alexandria database", "space_group": "I4mm", "cell": {"a": 3.426, "c": 13.321}, "sites": [["Y", "2a", 0, 0, 0], ["Sc", "2a", 0, 0, 0.3167], ["In", "2a", 0, 0, 0.6685]]}}, "values": {"formation_energy_eV_per_atom": -0.399, "energy_above_hull_meV_per_atom": 99, "cohesive_energy_eV_per_atom": 3.92, "band_gap_eV": 0.0, "states_at_fermi_level_per_eV_per_atom": 0.51, "unenhanced_sommerfeld_coefficient_mJ_per_K2_per_mol_of_atoms": 1.21, "density_g_per_cm3": 5.27, "volume_Å3_per_atom": 26.13, "magnetic_order": "antiferromagnetic", "kind_of_order_is_decided_in_this_method": true, "net_moment_μB_per_formula_unit": 0.0, "dimensions_of_bonding": 3, "is_polar": true, "nearest_neighbours_Å": {"Sc–In": 3.05, "Y–In": 3.28}, "neighbours": {"Y": "4 In at 3.28 Å, 5 Sc (4 at 3.41 and 1 at 3.66 Å) and 4 Y at 3.64 Å", "Sc": "4 In at 3.05 Å, 5 Y (4 at 3.41 and 1 at 3.66 Å) and 4 Sc at 3.64 Å", "In": "4 Sc at 3.05 Å, 4 Y at 3.28 Å and 4 In at 3.64 Å"}, "lowest_mixture_of_other_formulas": [{"formula": "Y3In2", "space_group": "I4/mcm", "share_of_atoms": 0.556, "formation_energy_eV_per_atom": -0.592, "structure_is_by_analogy": true}, {"formula": "Sc3In", "space_group": "P6_3/mmc", "share_of_atoms": 0.444, "formation_energy_eV_per_atom": -0.382, "structure_is_from": "the Materials Project"}], "energy_above_that_mixture_meV_per_atom": 99}, "notes_on_the_results": {"notes": ["DFT reaches this structure both by itself and after a learned potential has taken the relaxation's first steps. No distortion of lower symmetry was looked for, except any that an order of spins or orbitals brings, so the crystal may be unstable against one.", "The crystal's relaxation moved far from the starting structure.", "Another structure of this formula, one from Alexandria in space group P6_3/mmc, lies 81 meV per atom below the crystal. That structure has a formation energy of −0.480 eV per atom and 25.9 Å³ per atom, and is listed with 6 atoms in its primitive cell. On its own mesh of k-points, that structure's gap is zero in r²SCAN."]}, "run_times": {"relaxation_and_ground_state": ["The learned potential PET-MAD, first guess at the structure, which DFT may not use (3 atoms): 11 s on 4 vCPUs (Intel Xeon).", "r²SCAN single point, 15 runs: from 7 s (3 atoms, 576 k-points, light settings) to 39 s (6 atoms, 288 k-points, spin-polarised, light settings) on 4 vCPUs (Intel Xeon), summing to 5.0 min.", "r²SCAN single point, 3 runs (spin-polarised): from 12 s (6 atoms, 1,350 k-points) to 33 s (12 atoms, 144 k-points, light settings) on 16 vCPUs (Intel Xeon), summing to 68 s.", "r²SCAN relaxation, 3 runs (3 atoms, spin-polarised): from 13 s (243 k-points, 2 steps) to 31 s (512 k-points, 5 steps) on 4 vCPUs (Intel Xeon), summing to 74 s.", "r²SCAN relaxation, 2 runs (spin-polarised, 6 steps): 16 s (6 atoms, 256 k-points) and 30 s (3 atoms, 2,700 k-points) on 16 vCPUs (Intel Xeon).", "r²SCAN single point (3 atoms, 576 k-points, spin-polarised, light settings): 45 s on 4 vCPUs (Intel Xeon).", "r²SCAN single point with band energies (6 atoms, 1,350 k-points, bands at 149 k-points, spin-polarised): 18 s on 16 vCPUs (Intel Xeon).", "Together these used 64 vCPU-minutes."]}}